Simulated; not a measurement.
{"formula": "KS3", "space_group": "P2_1/c", "property": "dielectric response", "method": {"name": "r²SCAN perturbation theory for the field, and r²SCAN+rVV10 finite displacements for the vibrations, at 0 K", "program": "dft", "known_error": "In our tests against measurements, in r²SCAN, electronic permittivities of main-group and closed-shell compounds were typically 4% too high (65 crystals), and static ones under 20 were 4% off (85, mostly measured at room temperature)."}, "notes": ["The indices and the reflectance, at normal incidence, hold well below the gap and above the vibrations, and the polarisability is by Clausius and Mossotti's relation. A single permittivity is a mean over directions, and the single index and the reflectance follow from the mean electronic permittivity. The principal indices are listed lowest first, and the birefringence is their spread.", "Tensors have x along a and y in the plane of a and b, and a Born tensor is that of the atom at its site's listed position, with a row for each direction of the field. An element's sites are numbered in the structure's order.", "The listed frequencies are harmonic, at Γ and transverse, with each degenerate set given once. Stability away from Γ wasn't calculated.", "The remaining notes are on the crystal's structure and ground state.", "The gap in r²SCAN+rVV10 is typically 20 to 30% too narrow, by our tests."], "structure": {"cell": {"a": 6.413, "b": 11.754, "c": 11.773, "beta": 106.44}, "sites": [["K", "4e", 0.2016, 0.1132, 0.4147], ["K", "4e", 0.2842, 0.6396, 0.4757], ["S", "4e", 0.0246, 0.0838, 0.838], ["S", "4e", 0.1121, 0.1816, 0.7168], ["S", "4e", 0.206, 0.1248, 0.0062], ["S", "4e", 0.2804, 0.6116, 0.0627], ["S", "4e", 0.431, 0.549, 0.2274], ["S", "4e", 0.4422, 0.1231, 0.7238]], "relaxed_in": "r²SCAN+rVV10", "starting_structure": "a calculated one from the Materials Project"}, "values": {"static_permittivity": 6.49, "electronic_permittivity": 4.15, "ionic_permittivity": 2.34, "refractive_index": 2.04, "principal_refractive_indices": [1.928, 1.96, 2.209], "birefringence": 0.282, "reflectance_below_the_gap": 0.116, "electronic_polarisability_Å3_per_formula_unit": 13.0, "static_permittivity_tensor": [[5.56, 0, -0.23], [0, 5.9, 0], [-0.23, 0, 7.99]], "electronic_permittivity_tensor": [[3.9, 0, -0.42], [0, 3.84, 0], [-0.42, 0, 4.7]], "born_charges_e": [{"site": "K1", "mean": 1.17, "tensor": [[1.2, 0.08, -0.1], [-0.04, 1.16, -0.1], [-0.06, -0.16, 1.16]]}, {"site": "K2", "mean": 1.25, "tensor": [[1.25, -0.09, -0.01], [-0.06, 1.35, 0.01], [0, 0.25, 1.15]]}, {"site": "S1", "mean": 0.11, "tensor": [[-0.51, -0.21, -0.09], [0.34, -0.15, -0.01], [0.16, 0.19, 0.97]]}, {"site": "S2", "mean": -0.27, "tensor": [[-0.06, 0.32, -0.58], [0.44, -0.52, -0.06], [-0.28, -0.11, -0.23]]}, {"site": "S3", "mean": -1.2, "tensor": [[-0.76, -0.09, 0.5], [-0.15, -0.94, -0.25], [-0.34, -0.26, -1.89]]}, {"site": "S4", "mean": -1.15, "tensor": [[-0.79, -0.08, 0.21], [0.12, -1.13, 0.85], [-0.12, 0.13, -1.54]]}, {"site": "S5", "mean": 0.23, "tensor": [[-0.34, -0.43, -0.09], [-0.11, 0.25, -1.0], [0.26, -0.28, 0.77]]}, {"site": "S6", "mean": -0.13, "tensor": [[0, -0.49, 0.16], [-0.42, -0.01, -0.06], [0.38, 0.01, -0.38]]}], "infrared_active_frequencies_cm-1": [29, 33, 36, 42, 43, 51, 55, 61, 65, 70, 77, 81, 92, 94, 100, 103, 105, 111, 122, 142, 148, 148, 151, 165, 166, 170, 171, 174, 178, 227, 231, 240, 245, 290, 290, 300, 300, 462, 463, 467, 468, 496, 496, 505, 506], "permittivity_that_each_adds": [0.16, 0.01, 0.02, 0.13, 0.0, 0.03, 0.01, 0.19, 0.01, 0.06, 0.11, 0.39, 0.0, 0.14, 0.06, 0.03, 0.12, 0.0, 0.01, 0.0, 0.12, 0.0, 0.12, 0.2, 0.08, 0.05, 0.01, 0.04, 0.04, 0.0, 0.01, 0.05, 0.01, 0.0, 0.0, 0.01, 0.0, 0.0, 0.01, 0.0, 0.02, 0.03, 0.01, 0.02, 0.01], "other_optical_frequencies_cm-1": [39, 40, 45, 45, 48, 51, 54, 58, 62, 66, 70, 73, 77, 77, 81, 88, 91, 91, 100, 111, 118, 128, 147, 149, 153, 155, 167, 171, 172, 174, 175, 176, 227, 228, 240, 241, 292, 292, 302, 303, 460, 461, 468, 470, 493, 496, 506, 509], "highest_polar_longitudinal_frequency_cm-1": 511}, "ground_state": {"method": "r²SCAN+rVV10", "program": "dft", "energy_above_hull_meV_per_atom": 1, "magnetic_order": "none"}, "notes_on_the_results": {"notes": ["Of the 2.34 that the ions add to the mean permittivity, 0.39 comes from the vibration at 81 cm⁻¹ (kinetic energy 68% K and 32% S) and 0.20 from that at 165 cm⁻¹ (63% S and 37% K). The lowest vibration that adds 0.1 or more is at 29 cm⁻¹ (54% S and 46% K), and adds 0.16. The polar vibrations' mean frequency, weighted by what each adds and taken over inverse squares, is 67 cm⁻¹.", "The lowest optical vibration's kinetic energy is 54% S and 46% K, and the highest one's 100% S.", "The structure's symmetry forbids piezoelectricity."]}, "run_times": {"this_property": ["r²SCAN+rVV10 finite-difference Γ-point phonons with their ground state (32 atoms, 20 k-points): 12 min on 16 vCPUs (Intel Xeon).", "r²SCAN DFPT permittivity and Born charges with their ground state (32 atoms, 20 k-points, further k-points of its own for the field's response): 1.8 min on 16 vCPUs (Intel Xeon).", "Together these used 3.8 vCPU-hours."]}}